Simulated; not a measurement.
{"formula": "Tl3BiF6", "space_group": "C2/m", "property": "effective masses", "method": {"name": "r²SCAN without spin–orbit coupling or phonons, as the bare bands' conductivity masses, averaged over each edge's carriers at 300 K", "program": "The DFT code and BoltzTraP2 26.3.1", "known_error": "Without spin–orbit coupling, masses in compounds of Tl, Pb, Bi, Po or At can be far off, and in our tests on two lead chalcogenides were about four times the measured ones or more."}, "notes": ["A carrier's mass is the harmonic mean over directions.", "The distance to the next band is the least at one k-point, among the states within 0.1 eV of the edge.", "Spin–orbit coupling on its heavy atoms can change the masses markedly.", "Coordinates of k are in the reciprocal axes of the conventional cell.", "The remaining notes are on the crystal's structure and ground state.", "Without spin–orbit coupling, the gap in r²SCAN of a compound of Pb, Bi or Po can be far wider than the real one, as it is in PbTe and Bi₂Te₃.", "With spin–orbit coupling a gap in r²SCAN is usually too narrow, so it needn't be nearer the real one than the gap without."], "structure": {"cell": {"a": 11.446, "b": 6.516, "c": 6.945, "beta": 124.82}, "sites": [["Tl", "2a", 0, 0, 0], ["Tl", "4i", 0.2502, 0, 0.7251], ["Bi", "2d", 0, 0.5, 0.5], ["F", "4i", 0.2813, 0, 0.1602], ["F", "8j", 0.08, 0.2576, 0.3658]], "relaxed_in": "r²SCAN", "starting_structure": "a calculated one from the Alexandria database"}, "values": {"electron_mass_mₑ": 0.8, "electron_masses_by_direction_mₑ": {"at 4° from the normal to the bc plane": 0.59, "along b": 0.82, "at 4° from c": 1.2}, "electron_density_of_states_mass_mₑ": 1.3, "effective_density_of_conduction_states_at_300_K_per_cm3": 3.6e+19, "conduction_bottom_at": "zone-boundary point k = (0.5, 0.5, −0.5)", "distance_to_the_next_conduction_band_eV": 0.46, "hole_mass_mₑ": 0.77, "hole_masses_by_direction_mₑ": {"at 2° from the normal to the ab plane": 0.63, "at 2° from a": 0.74, "along b": 1.0}, "hole_density_of_states_mass_mₑ": 0.76, "effective_density_of_valence_states_at_300_K_per_cm3": 1.7e+19, "valence_top_at": "Γ", "distance_to_the_next_valence_band_eV": 1.19}, "ground_state": {"method": "r²SCAN", "program": "dft", "energy_above_hull_meV_per_atom": 49, "magnetic_order": "none"}, "notes_on_the_results": {"notes": ["The remaining notes are on the crystal's structure and ground state.", "Another structure of this formula, one from Alexandria in space group P2_1/c, lies 6 meV per atom below the crystal."]}, "run_times": {"this_property": ["r²SCAN single point with band energies (10 atoms, 48 k-points, bands at 80 k-points): 15 s on 4 vCPUs (Intel Xeon).", "r²SCAN single point with band energies, 4 runs (10 atoms, 48 k-points): from 8 s (bands at 265 k-points) to 27 s (bands at 320 k-points) on 16 vCPUs, summing to 58 s.", "BoltzTraP2, band interpolation and Boltzmann transport (10 atoms, 3 bands, 592 irreducible k-points): 5 s on 4 vCPUs (Intel Xeon).", "Together these used 17 vCPU-minutes."]}}